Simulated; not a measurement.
{"formula": "MgHg2CdTe4", "space_group": "I-42m", "property": "self-trapping of a carrier as a small polaron", "of": {"carrier": "electron"}, "method": {"name": "r²SCAN+rVV10 supercell at one k-point, searched from several distortions in PBEsol, with the carrier's self-interaction avoided by taking its energy from an orbital of the distorted, neutral cell and its forces from a run with a twentieth of it", "program": "VASP 6.6.1, with our DFT code for the permittivities", "known_error": "In 34 cases in oxides and halides, of which only three were free holes, it agreed with measurement on whether a carrier traps itself."}, "notes": ["A starting distortion around a single atom was calculated for Hg, and for no other element.", "The values leave out spin–orbit coupling.", "The remaining notes are on the crystal's structure and ground state.", "The ground state's two gaps alone don't show whether spin–orbit coupling has inverted the bands.", "Without spin–orbit coupling, a narrow gap in r²SCAN+rVV10 of a compound of Sb, Te, Hg or Tl can be too wide as well as too narrow.", "With spin–orbit coupling a gap in r²SCAN+rVV10 is usually too narrow, unless the bands are inverted, so it needn't be nearer the real one than the gap without."], "values": {"trapping_energy_eV": 0.0}, "structure": {"cell": {"a": 6.513, "c": 12.954}, "sites": [["Mg", "2a", 0, 0, 0], ["Hg", "4d", 0, 0.5, 0.25], ["Cd", "2b", 0, 0, 0.5], ["Te", "8i", 0.2475, 0.2475, 0.1231]], "relaxed_in": "r²SCAN+rVV10", "starting_structure": "a calculated one from the Alexandria database"}, "ground_state": {"method": "r²SCAN+rVV10", "program": "our DFT code", "energy_above_hull_meV_per_atom": 11, "magnetic_order": "none"}, "notes_on_the_results": {"notes": ["The supercell has 48 atoms, and its images lie 12.2 Å apart. In that cell, at one mean-value k-point, away from Γ, VASP relaxed one starting distortion with PBEsol, in which it never bound the electron, and then that one with r²SCAN+rVV10. In r²SCAN+rVV10, at that k-point, the undistorted cell's lowest empty orbital is 55% on Te and 38% on Hg, counting only what lies within spheres about the atoms, which would miss much of it if it is s-like.", "No self-trapped electron was found. From the likeliest starting structure it spread too far to count as localised in both functionals, even when the forces that it exerts on the atoms were artificially increased. So the trapping energy is given as 0. A large polaron, wider than the cell, isn't ruled out."]}, "run_times": {"this_property": ["Our DFT code, r²SCAN single point, 2 runs (8 atoms): 9 s (32 k-points) and 15 s (147 k-points) on 4 vCPUs (AMD EPYC).", "Our DFT code, r²SCAN single point with band energies, 2 runs (8 atoms, 75 k-points): 11 s (bands at 3 k-points) and 27 s (bands at 61 k-points) on 4 vCPUs (AMD EPYC).", "Our DFT code, r²SCAN DFPT Γ-point phonons, permittivity and Born charges with their ground state (8 atoms, 147 k-points, further k-points of its own for the field's response): 89 s on 16 vCPUs (AMD EPYC).", "pydefect, finite-size charge corrections: 2 s on 4 vCPUs (Intel Xeon)."]}}